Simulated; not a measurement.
{"formula": "CaEu2TaO6", "space_group": "P2_1/c", "property": "band gap", "method": {"name": "HSE06, without phonons or spin–orbit coupling", "program": "dft", "known_error": "In our tests HSE06 left no gap in two magnets that are measured to have one of about 1 eV or more."}, "notes": ["The calculation keeps the crystal's symmetry, so it could miss a gap that needs orbitals or charges to order, or atoms to pair.", "The remaining notes are on the crystal's structure and ground state.", "r²SCAN can make the volume of a compound of divalent Eu 5% too small. It also binds trivalent Eu too weakly, by about 0.6 eV for each Eu atom beyond its usual error, in our test against measurement.", "r²SCAN can choose the wrong magnetic order in a metal."], "caution": "The crystal's structure or ground state is in some doubt; see the notes after the results.", "structure": {"cell": {"a": 5.661, "b": 5.919, "c": 9.897, "beta": 124.55}, "sites": [["Ca", "2a", 0, 0, 0], ["Eu", "4e", 0.2319, 0.0555, 0.7456], ["Ta", "2d", 0.5, 0, 0.5], ["O", "4e", 0.1615, 0.1781, 0.449], ["O", "4e", 0.2604, 0.7189, 0.4331], ["O", "4e", 0.3832, 0.0499, 0.27]], "relaxed_in": "r²SCAN", "starting_structure": "a guess, made by putting other elements into another crystal's structure, and relaxing or resizing it with learned potentials"}, "values": {"band_gap_eV": 0.0}, "ground_state": {"method": "r²SCAN", "program": "dft", "energy_above_hull_meV_per_atom": 0, "band_gap_eV": 0.0, "band_gap_with_spin_orbit_eV": 0.0, "magnetic_order": "antiferromagnetic", "kind_of_order_is_decided_in_this_method": false}, "notes_on_the_results": {"notes": ["The remaining notes are on the crystal's structure and ground state.", "Its Eu has a moment of about 6 μB, which marks it as trivalent, or nearly so. The real trivalent ion has no moment in its ground state, since its orbital moment, which is left out here, cancels its spin. r²SCAN also puts its one empty majority-spin 4f level at or just above the Fermi level, which closes any real gap or makes it far too narrow.", "The magnetic order is undecided, since the lowest states are too close to rank with confidence.", "r²SCAN puts europium's filled 4f states too high, which often closes a gap. In that functional the crystal's electrons nearly fill whole bands, so the real one may well be a semiconductor."]}, "run_times": {"this_property": ["HSE06 single point with band energies, 2 runs (20 atoms, 60 k-points, bands at 9 k-points, spin-polarised): 42 to 56 min each on 16 vCPUs.", "PBEsol+U single point, 2 runs (20 atoms, 12 k-points, spin-polarised): 83 to 99 s each on 4 vCPUs (Intel Xeon).", "PBEsol+U search for the lowest filling of the orbitals (20 atoms, 12 k-points, spin-polarised, light settings): 5.6 min on 4 vCPUs (Intel Xeon).", "Together these used 27 vCPU-hours."]}}